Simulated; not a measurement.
{"series": "dissociative adsorption, as the face changes (reaction: BH₃(g) → BH₂* + H*; crystal: 4H-SiC; cover of the other sites: H)", "what_changes": "the face", "about": "These values are gathered from the members' own records, and the series may have further members that aren't given here. A pair of members is compared in the methods that have both. The methods disagree on it if two put it in opposite orders, each by more than any stated margin, and it's otherwise too close to tell if one is within that margin. Signs are counted likewise. A percentage is null where the mean size is within the margin. Agreement between methods doesn't show that they're right.", "quantities": [{"quantity": "the largest rise on the whole way from the reactants to the products, any desorption included, in eV", "methods_and_checks": ["Plane-wave PAW DFT on slabs in the DFT code, with no zero-point terms. A learned potential proposed the structures, r²SCAN+rVV10 converged them, and any other method is a single point on those. This sort of step missed our check against measurements. Against 3 measured activation energies of hydrides' and HCl's sticking on Si(001) and Ge(001), with zero-point terms added and the lowest of our mechanisms for each, r²SCAN+rVV10 was off by 0.33 eV on average (98% of their mean size), and too low in each. On the same structures the error was 0.26 eV (77%) in HSE06-D3(BJ), 0.21 eV (62%) in rev-vdW-DF2, 0.19 eV (57%) in RPBE. An apparent activation energy of sticking is only a rough measure of the saddle's energy from the gas. RPBE has no dispersion term, so can put a state that dispersion binds, as it does a large adsorbed molecule, far too high. The methods' agreement is therefore also counted without it."], "members": [{"member": "(000-1) with bilayer steps, at two neighbouring atoms of a step's edge (bare Si and bare Si)", "note": "No saddle was found. Its own record lists a doubt.", "r²SCAN+rVV10": 0.0}, {"member": "(000-1), at two neighbouring top atoms (bare C and bare C)", "note": "A path with no barrier was found. The rise from the adsorbed complex is unknown."}, {"member": "(0001) with bilayer steps, at two neighbouring atoms of a step's edge (bare C and bare C)", "note": "Its own record lists a doubt. The program warned of one of its states in rev-vdW-DF2 and RPBE.", "r²SCAN+rVV10": 0.24, "HSE06-D3(BJ)": 0.26, "rev-vdW-DF2": -0.01, "RPBE": 0.28}, {"member": "(0001), at two neighbouring top atoms (bare Si and bare Si)", "note": "No saddle was found. Its own record lists a doubt.", "r²SCAN+rVV10": 0.0}, {"member": "(11-20), at two bonded surface atoms (bare Si and bare C)", "note": "A path with no barrier was found. The rise from the adsorbed complex is unknown."}]}, {"quantity": "the reaction energy, in eV", "methods_and_checks": ["Plane-wave PAW DFT on slabs in the DFT code, with no zero-point terms. A learned potential proposed the structures, r²SCAN+rVV10 converged them, and any other method is a single point on those. This sort of step missed our check against measurements. Against 3 measured activation energies of hydrides' and HCl's sticking on Si(001) and Ge(001), with zero-point terms added and the lowest of our mechanisms for each, r²SCAN+rVV10 was off by 0.33 eV on average (98% of their mean size), and too low in each. On the same structures the error was 0.26 eV (77%) in HSE06-D3(BJ), 0.21 eV (62%) in rev-vdW-DF2, 0.19 eV (57%) in RPBE. An apparent activation energy of sticking is only a rough measure of the saddle's energy from the gas. RPBE has no dispersion term, so can put a state that dispersion binds, as it does a large adsorbed molecule, far too high. The methods' agreement is therefore also counted without it."], "members": [{"member": "(000-1) with bilayer steps, at two neighbouring atoms of a step's edge (bare Si and bare Si)", "note": "Its own record lists a doubt. The program warned of one of its states in RPBE.", "r²SCAN+rVV10": -2.8, "HSE06-D3(BJ)": -3.01, "rev-vdW-DF2": -2.8, "RPBE": -2.27, "ωB97M-V": -3.22}, {"member": "(000-1), at two neighbouring top atoms (bare C and bare C)", "note": "Its own record lists a doubt. One of its states has partly filled levels, and so no true spin state.", "r²SCAN+rVV10": -4.57, "HSE06-D3(BJ)": -4.83, "rev-vdW-DF2": -4.66, "RPBE": -4.09}, {"member": "(0001) with bilayer steps, at two neighbouring atoms of a step's edge (bare C and bare C)", "note": "Its own record lists a doubt.", "r²SCAN+rVV10": -4.36, "HSE06-D3(BJ)": -4.66, "rev-vdW-DF2": -4.45, "RPBE": -3.81}, {"member": "(0001), at two neighbouring top atoms (bare Si and bare Si)", "note": "Its own record lists a doubt.", "r²SCAN+rVV10": -2.87, "HSE06-D3(BJ)": -3.09, "rev-vdW-DF2": -2.88, "RPBE": -2.36, "ωB97M-V": -3.29}, {"member": "(11-20), at two bonded surface atoms (bare Si and bare C)", "note": "Its own record lists a doubt.", "r²SCAN+rVV10": -3.26, "HSE06-D3(BJ)": -3.4, "rev-vdW-DF2": -3.14, "RPBE": -2.58, "ωB97M-V": -3.23}], "agreement": {"margin": 0.03, "all methods but RPBE": {"on_each_member's_sign": {"agree": 5, "disagree": 0}, "on_each_pair's_order": {"agree": 8, "disagree": 1, "too_close_to_tell": 1}}, "all methods": {"on_each_member's_sign": {"agree": 5, "disagree": 0}, "on_each_pair's_order": {"agree": 8, "disagree": 1, "too_close_to_tell": 1}}, "HSE06-D3(BJ) against r²SCAN+rVV10": {"on_each_member's_sign": {"agree": 5, "disagree": 0}, "on_each_pair's_order": {"agree": 10, "disagree": 0}, "mean_difference": -0.226, "mean_absolute_difference_as_percent_of_the_mean_size": 6.3, "mean_absolute_difference_in_changes_between_members_as_percent_of_their_mean_size": 7.4}, "rev-vdW-DF2 against r²SCAN+rVV10": {"on_each_member's_sign": {"agree": 5, "disagree": 0}, "on_each_pair's_order": {"agree": 10, "disagree": 0}, "mean_difference": -0.014, "mean_absolute_difference_as_percent_of_the_mean_size": 1.7, "mean_absolute_difference_in_changes_between_members_as_percent_of_their_mean_size": 10.1}, "ωB97M-V against r²SCAN+rVV10": {"on_each_member's_sign": {"agree": 3, "disagree": 0}, "on_each_pair's_order": {"agree": 1, "disagree": 1, "too_close_to_tell": 1}, "mean_difference": -0.27, "mean_absolute_difference_as_percent_of_the_mean_size": 9.7, "mean_absolute_difference_in_changes_between_members_as_percent_of_their_mean_size": 97.8}, "RPBE against r²SCAN+rVV10": {"on_each_member's_sign": {"agree": 5, "disagree": 0}, "on_each_pair's_order": {"agree": 10, "disagree": 0}, "mean_difference": 0.55, "mean_absolute_difference_as_percent_of_the_mean_size": 15.4, "mean_absolute_difference_in_changes_between_members_as_percent_of_their_mean_size": 8.7}}}, {"quantity": "the adsorption energy, in eV", "methods_and_checks": ["Plane-wave PAW DFT on slabs in the DFT code, with no zero-point terms. A learned potential proposed the structures, r²SCAN+rVV10 converged them, and any other method is a single point on those. This sort of step missed our check against measurements. Against 3 measured activation energies of hydrides' and HCl's sticking on Si(001) and Ge(001), with zero-point terms added and the lowest of our mechanisms for each, r²SCAN+rVV10 was off by 0.33 eV on average (98% of their mean size), and too low in each. On the same structures the error was 0.26 eV (77%) in HSE06-D3(BJ), 0.21 eV (62%) in rev-vdW-DF2, 0.19 eV (57%) in RPBE. An apparent activation energy of sticking is only a rough measure of the saddle's energy from the gas. RPBE has no dispersion term, so can put a state that dispersion binds, as it does a large adsorbed molecule, far too high. The methods' agreement is therefore also counted without it."], "members": [{"member": "(000-1), at two neighbouring top atoms (bare C and bare C)", "note": "Its own record lists a doubt. One of its states has partly filled levels, and so no true spin state.", "r²SCAN+rVV10": -1.38, "HSE06-D3(BJ)": -1.09, "rev-vdW-DF2": -1.61, "RPBE": -1.09}, {"member": "(0001) with bilayer steps, at two neighbouring atoms of a step's edge (bare C and bare C)", "note": "Its own record lists a doubt. The program warned of one of its states in rev-vdW-DF2 and RPBE.", "r²SCAN+rVV10": -0.93, "HSE06-D3(BJ)": -1.0, "rev-vdW-DF2": -0.84, "RPBE": -0.52}, {"member": "(11-20), at two bonded surface atoms (bare Si and bare C)", "note": "Its own record lists a doubt.", "r²SCAN+rVV10": -0.96, "HSE06-D3(BJ)": -1.02, "rev-vdW-DF2": -0.9, "RPBE": -0.5, "ωB97M-V": -0.82}], "agreement": {"margin": 0.03, "all methods but RPBE": {"on_each_member's_sign": {"agree": 3, "disagree": 0}, "on_each_pair's_order": {"agree": 2, "disagree": 0, "too_close_to_tell": 1}}, "all methods": {"on_each_member's_sign": {"agree": 3, "disagree": 0}, "on_each_pair's_order": {"agree": 2, "disagree": 0, "too_close_to_tell": 1}}, "HSE06-D3(BJ) against r²SCAN+rVV10": {"on_each_member's_sign": {"agree": 3, "disagree": 0}, "on_each_pair's_order": {"agree": 2, "disagree": 0, "too_close_to_tell": 1}, "mean_difference": 0.0533, "mean_absolute_difference_as_percent_of_the_mean_size": 12.8, "mean_absolute_difference_in_changes_between_members_as_percent_of_their_mean_size": 80.0}, "rev-vdW-DF2 against r²SCAN+rVV10": {"on_each_member's_sign": {"agree": 3, "disagree": 0}, "on_each_pair's_order": {"agree": 2, "disagree": 0, "too_close_to_tell": 1}, "mean_difference": -0.0267, "mean_absolute_difference_as_percent_of_the_mean_size": 11.6, "mean_absolute_difference_in_changes_between_members_as_percent_of_their_mean_size": 71.1}, "RPBE against r²SCAN+rVV10": {"on_each_member's_sign": {"agree": 3, "disagree": 0}, "on_each_pair's_order": {"agree": 2, "disagree": 0, "too_close_to_tell": 1}, "mean_difference": 0.387, "mean_absolute_difference_as_percent_of_the_mean_size": 35.5, "mean_absolute_difference_in_changes_between_members_as_percent_of_their_mean_size": 37.8}}}]}